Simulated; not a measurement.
{"material": "amorphous SiO₂/largely crystalline HfO₂ with an oxide layer of 75% Lu and 25% Ho", "family": "dipole layers between amorphous silica and largely crystalline hafnia", "design": {"dopant": "Ho", "codopant": "Lu", "share": 75}, "added_cations_1e14_per_cm2": {"Ho": 1.81, "Lu": 5.44}, "method": "Learned potentials made this structure. NEP89 quenched the two films, and PET-MAD relaxed them, and then, with every mass set to 25 u, melted the middle of the stack at 5000 K, held it at 3200 K for 4.5 ps, cooled it to 1400 K in 9 ps and then to 100 K, and relaxed it. r²SCAN in our DFT code at 500 eV (PAW, Γ point, dipole correction) then relaxed it for up to 12 steps, towards 0.12 eV/Å. Atoms tagged 0 stayed where the potentials put them, and those tagged 2 moved as one body. The undoped stacks' and crystalline oxides' values were calculated beforehand in our DFT code, with the same PAW files. A threshold shift is the vacuum step of a blank, which is the same stack with a layer of HfO₂, less this stack's. The learned potential is poor for open 4f shells, so it melted Y in place of Ho, and only the DFT relaxation tells the two apart. There Ho is trivalent, with its 4f electrons held in the core, so their levels are left out of the gap.", "check_against_measurements": "This method missed its check: for six elements, differences between mean shifts were 0.32 V off, where 0.25 was allowed and predicting no change gives 0.44. That supports a large change's direction, and not its size. The other quantities are unchecked. No measured shift was compared for Ho. No measured shift was compared for Lu.", "limits": "There is no silicon channel, gate metal or fixed charge, and the layer was put at the interface by hand. The potentials have no explicit long-range electrostatics. PET-MAD's energies favour large dipoles more than r²SCAN's do, so it probably exaggerates differences between layers. The slab's free faces can set its gap. The melt's height is fixed by an assumed volume for each oxide, which the added thickness mostly repeats.", "note": "This is one small glass. Its step scatters from glass to glass by 0.6 to 1.2 V, depending on the layer, so only the mean of many is a prediction. A state's shares are as our DFT code divides it among the atoms, and another division would give other shares.", "caution": "Some of these results are doubtful; see the notes after them.", "zero_of_the_shifts": "The blank only adds HfO₂ to HfO₂, which should shift nothing, yet its vacuum step lies 0.26 ± 0.05 V from that of the stack with no layer, for an unknown cause. So the zero of these shifts is unsure by about that much, and those from the blank were mostly more negative than the measured ones. This layer's mean shift is negative from the blank and positive from the stack with no layer, so the calculation doesn't show which way it moves a threshold.", "threshold_shift_of_all_cells_V": {"mean": -0.136, "standard_error": 0.077, "cells": 128, "mean_from_the_stack_with_no_layer": 0.129}, "r2SCAN": {"vacuum_step_hafnia_less_silica_eV": -0.685, "slab_gap_eV": 4.051, "highest_filled_state_shares": {"O": 0.95, "Si": 0.0, "Hf": 0.04, "Lu": 0.01, "Ho": 0.0}, "lowest_empty_state_shares": {"O": 0.57, "Si": 0.04, "Hf": 0.29, "Lu": 0.08, "Ho": 0.02}, "threshold_shift_V": -0.592, "largest_force_left_eV_per_angstrom": 0.113, "dopants": {"Ho": {"effective_coordination_number": 4.61, "oxygen_bond_angstrom": 2.224, "share_of_its_oxygens_on_Si": 0.36, "share_of_its_oxygens_on_Hf": 0.45}, "Lu": {"effective_coordination_number": 4.91, "oxygen_bond_angstrom": 2.194, "share_of_its_oxygens_on_Si": 0.5, "share_of_its_oxygens_on_Hf": 0.54}}, "Si_O_Si_bridges": 40, "oxygens_on_one_Si": 16, "O_O_bonds": 0}, "structure_from_the_learned_potentials": {"cell_angstrom": [10.5, 10.5, 29.0], "elements": "O O O O O O Si O Si Si Si O O O O O Si Si Si O O O O O O Si Si Si O O O Si O O O O Si O O O O Si O O O O Si Si O O Si Si O O Si O O O O O Si Si Si Si O O O Si O O O Si O O Hf O O Hf Hf Hf O O O Hf O O O O Hf O O O Hf O O Hf O O O O Hf O Hf O O Hf O O O O O O Hf Hf Hf O Hf Hf O O O Hf Hf O Hf O O O Hf O Hf O O O O O O O O Hf Hf O O Hf O O Lu O Lu Lu O O O O Ho Ho O O Lu O Lu O O Lu", "tags": "01000110010010111010110110011101111010000110111101110000110000011010101022221112112112212212212122211122122221112211111112221112121121212122221111111111111111111111", "positions_angstrom": [[2.609, 7.785, 8.134], [6.438, 2.815, 11.957], [5.663, 5.964, 8.351], [4.306, 8.141, 6.186], [8.296, 1.01, 6.023], [1.918, 3.506, 12.885], [8.18, 9.881, 10.968], [8.242, 5.737, 7.346], [5.286, 4.387, 8.285], [9.688, 4.676, 11.507], [10.488, 8.053, 6.3], [6.395, 3.799, 7.276], [6.503, 7.301, 12.269], [2.153, 3.563, 5.566], [5.443, 3.695, 9.71], [1.261, 9.748, 9.364], [2.675, 3.999, 11.586], [8.825, 5.439, 5.86], [1.291, 8.167, 8.947], [3.838, 4.085, 7.623], [5.206, 1.073, 10.247], [3.885, 2.887, 11.593], [0.274, 1.742, 5.856], [7.146, 9.831, 9.737], [4.704, 7.01, 18.008], [6.728, 1.001, 6.353], [0.624, 3.317, 6.1], [2.438, 8.405, 14.107], [7.603, 6.944, 9.66], [9.673, 0.063, 10.628], [6.477, 1.127, 7.981], [5.884, 0.151, 9.106], [9.365, 3.485, 12.51], [2.398, 9.922, 13.524], [3.747, 7.622, 14.621], [6.797, 8.0, 7.37], [0.741, 3.456, 9.271], [1.538, 8.068, 5.782], [9.853, 0.628, 8.05], [2.889, 5.972, 6.111], [6.051, 10.086, 5.929], [1.657, 6.542, 11.672], [0.861, 1.87, 9.653], [4.785, 4.361, 5.206], [3.87, 10.1, 16.562], [2.032, 4.031, 10.061], [5.049, 0.024, 15.525], [0.173, 0.452, 9.396], [9.567, 6.902, 5.562], [9.949, 4.147, 9.987], [4.255, 5.435, 17.859], [7.712, 7.047, 11.272], [9.976, 4.324, 5.53], [4.895, 9.647, 8.25], [7.15, 6.618, 8.163], [6.222, 2.207, 5.369], [7.726, 7.353, 15.649], [1.297, 7.311, 10.298], [7.487, 4.775, 5.097], [0.604, 3.731, 7.654], [3.409, 4.463, 6.089], [5.507, 8.925, 6.932], [6.265, 3.812, 5.655], [5.301, 2.585, 10.866], [2.999, 5.631, 11.723], [0.049, 7.833, 7.952], [4.583, 1.263, 14.608], [2.859, 7.511, 6.55], [8.364, 5.609, 11.67], [9.984, 9.557, 5.951], [8.734, 8.374, 11.394], [9.77, 0.587, 6.443], [8.843, 3.557, 21.889], [1.85, 8.808, 21.896], [7.093, 10.222, 22.374], [3.593, 1.162, 23.903], [0.179, 4.632, 20.271], [7.593, 3.483, 13.388], [0.251, 0.585, 18.504], [5.345, 2.309, 23.477], [3.481, 7.366, 20.331], [3.287, 5.458, 16.549], [3.599, 8.853, 23.854], [10.165, 2.003, 15.144], [3.644, 4.701, 19.291], [1.846, 6.086, 22.086], [7.096, 6.413, 23.898], [0.071, 9.903, 20.188], [7.095, 4.972, 22.373], [1.846, 3.558, 21.892], [7.074, 4.076, 20.252], [5.348, 3.555, 21.89], [3.594, 10.221, 22.378], [8.748, 9.333, 18.008], [8.845, 8.806, 21.892], [5.235, 8.092, 19.829], [0.096, 6.412, 23.901], [5.344, 0.834, 22.089], [7.095, 1.163, 23.899], [8.1, 1.981, 14.548], [0.167, 5.848, 18.565], [10.144, 0.628, 16.568], [8.844, 2.31, 23.474], [3.596, 3.604, 23.848], [10.364, 7.365, 19.882], [1.847, 7.557, 23.478], [1.846, 0.836, 22.088], [0.094, 1.164, 23.901], [3.597, 6.411, 23.899], [1.884, 9.608, 18.223], [1.235, 4.222, 17.938], [3.628, 2.233, 20.011], [0.095, 10.223, 22.377], [3.596, 4.972, 22.373], [8.661, 8.495, 19.881], [6.87, 4.978, 14.443], [5.321, 3.392, 19.55], [1.866, 3.207, 19.61], [5.564, 1.672, 18.55], [10.162, 6.363, 16.643], [6.512, 0.338, 16.299], [5.346, 7.558, 23.474], [1.845, 2.309, 23.476], [0.094, 8.854, 23.852], [7.087, 0.303, 18.279], [3.432, 9.962, 20.277], [1.612, 2.589, 15.451], [8.845, 0.833, 22.086], [1.801, 8.375, 19.858], [5.344, 8.806, 21.89], [3.709, 0.533, 18.654], [7.326, 10.072, 20.233], [5.346, 6.084, 22.084], [0.159, 2.134, 19.855], [7.093, 8.855, 23.849], [1.808, 7.016, 18.286], [7.095, 3.606, 23.85], [1.991, 1.632, 18.234], [0.092, 3.605, 23.848], [0.095, 4.973, 22.374], [8.846, 7.558, 23.477], [8.846, 6.085, 22.087], [5.358, 9.607, 18.568], [8.929, 3.372, 19.754], [7.091, 7.315, 19.849], [0.393, 5.616, 12.01], [7.502, 10.457, 14.249], [9.289, 9.384, 14.295], [1.363, 4.609, 15.889], [3.032, 7.997, 16.843], [1.66, 7.696, 12.804], [8.875, 4.779, 18.354], [7.64, 0.165, 12.207], [0.412, 1.166, 13.504], [0.189, 9.744, 12.771], [8.143, 5.295, 16.327], [1.371, 8.284, 15.352], [5.682, 9.342, 14.537], [2.618, 1.668, 13.834], [5.603, 4.504, 17.805], [9.621, 8.407, 16.136], [8.465, 1.733, 18.64], [9.737, 3.965, 15.446], [6.007, 7.192, 14.303]]}, "structure_after_r2SCAN": {"cell_angstrom": [10.5, 10.5, 29.0], "elements": "O O O O O O Si O Si Si Si O O O O O Si Si Si O O O O O O Si Si Si O O O Si O O O O Si O O O O Si O O O O Si Si O O Si Si O O Si O O O O O Si Si Si Si O O O Si O O O Si O O Hf O O Hf Hf Hf O O O Hf O O O O Hf O O O Hf O O Hf O O O O Hf O Hf O O Hf O O O O O O Hf Hf Hf O Hf Hf O O O Hf Hf O Hf O O O Hf O Hf O O O O O O O O Hf Hf O O Hf O O Lu O Lu Lu O O O O Ho Ho O O Lu O Lu O O Lu", "tags": "01000110010010111010110110011101111010000110111101110000110000011010101022221112112112212212212122211122122221112211111112221112121121212122221111111111111111111111", "positions_angstrom": [[2.609, 7.785, 8.134], [6.331, 2.803, 12.042], [5.663, 5.964, 8.351], [4.306, 8.141, 6.186], [8.296, 1.01, 6.023], [1.646, 3.211, 12.599], [8.157, 9.827, 10.923], [8.242, 5.737, 7.346], [5.286, 4.387, 8.285], [9.472, 4.582, 11.475], [10.488, 8.053, 6.3], [6.395, 3.799, 7.276], [6.331, 7.339, 12.231], [2.153, 3.563, 5.566], [5.545, 3.694, 9.689], [1.294, 9.754, 9.306], [2.514, 3.948, 11.508], [8.825, 5.439, 5.86], [1.29, 8.161, 8.95], [3.838, 4.085, 7.623], [5.178, 1.108, 10.243], [3.837, 3.038, 11.452], [0.274, 1.742, 5.856], [7.087, 9.815, 9.737], [4.056, 6.94, 18.096], [6.728, 1.001, 6.353], [0.624, 3.317, 6.1], [2.0, 8.354, 14.132], [7.587, 6.933, 9.667], [9.669, -0.07, 10.586], [6.477, 1.127, 7.981], [5.848, 0.176, 9.11], [9.161, 3.428, 12.515], [1.918, 9.885, 13.61], [3.306, 7.596, 14.682], [6.797, 8.0, 7.37], [0.628, 3.442, 9.268], [1.538, 8.068, 5.782], [9.853, 0.628, 8.05], [2.889, 5.972, 6.111], [6.051, 10.086, 5.929], [1.428, 6.498, 11.673], [0.808, 1.865, 9.679], [4.785, 4.361, 5.206], [3.303, 10.074, 16.472], [1.901, 4.117, 9.984], [4.513, 0.01, 15.471], [0.176, 0.422, 9.4], [9.567, 6.902, 5.562], [9.775, 4.055, 9.956], [3.583, 5.382, 17.925], [7.57, 7.014, 11.289], [9.976, 4.324, 5.53], [4.895, 9.647, 8.25], [7.15, 6.618, 8.163], [6.222, 2.207, 5.369], [7.096, 7.376, 15.769], [1.246, 7.271, 10.272], [7.487, 4.775, 5.097], [0.604, 3.731, 7.654], [3.409, 4.463, 6.089], [5.507, 8.925, 6.932], [6.265, 3.812, 5.655], [5.267, 2.632, 10.872], [2.747, 5.567, 11.852], [0.049, 7.833, 7.952], [4.074, 1.294, 14.61], [2.859, 7.511, 6.55], [8.133, 5.53, 11.694], [9.984, 9.557, 5.951], [8.636, 8.311, 11.433], [9.77, 0.587, 6.443], [8.158, 3.474, 21.921], [1.165, 8.725, 21.928], [6.408, 10.138, 22.407], [2.908, 1.079, 23.935], [-0.518, 4.57, 20.303], [7.415, 3.631, 13.481], [-0.585, 0.586, 18.6], [4.66, 2.226, 23.509], [2.81, 7.313, 20.371], [2.637, 5.468, 16.604], [2.913, 8.77, 23.886], [9.63, 2.027, 15.214], [2.952, 4.636, 19.333], [1.161, 6.003, 22.119], [6.411, 6.329, 23.931], [-0.576, 9.836, 20.214], [6.41, 4.888, 22.405], [1.16, 3.475, 21.924], [6.389, 3.998, 20.269], [4.663, 3.472, 21.922], [2.909, 10.138, 22.41], [8.16, 9.342, 18.08], [8.159, 8.723, 21.925], [4.559, 8.067, 19.871], [-0.589, 6.329, 23.933], [4.658, 0.751, 22.121], [6.41, 1.08, 23.931], [7.626, 1.98, 14.54], [-0.518, 5.798, 18.638], [9.555, 0.632, 16.592], [8.159, 2.226, 23.506], [2.911, 3.52, 23.88], [9.68, 7.304, 19.939], [1.162, 7.474, 23.511], [1.16, 0.752, 22.12], [-0.591, 1.08, 23.933], [2.912, 6.327, 23.931], [1.385, 9.504, 18.221], [0.548, 4.175, 17.962], [2.941, 2.154, 19.993], [-0.59, 10.14, 22.409], [2.91, 4.888, 22.405], [7.981, 8.428, 19.929], [6.393, 5.069, 14.41], [4.634, 3.312, 19.573], [1.175, 3.13, 19.629], [4.933, 1.609, 18.579], [9.493, 6.329, 16.698], [5.96, 0.28, 16.289], [4.661, 7.475, 23.507], [1.16, 2.226, 23.509], [-0.591, 8.771, 23.884], [6.388, 0.225, 18.287], [2.801, 9.897, 20.311], [1.007, 2.789, 15.418], [8.16, 0.75, 22.118], [1.153, 8.313, 19.873], [4.658, 8.723, 21.922], [3.0, 0.456, 18.66], [6.613, 9.986, 20.258], [4.661, 6.0, 22.116], [-0.542, 2.096, 19.956], [6.407, 8.771, 23.881], [1.117, 6.954, 18.301], [6.41, 3.522, 23.883], [1.231, 1.535, 18.306], [-0.593, 3.522, 23.88], [-0.59, 4.89, 22.406], [8.161, 7.475, 23.51], [8.161, 6.002, 22.119], [4.671, 9.539, 18.54], [8.24, 3.313, 19.791], [6.42, 7.256, 19.865], [0.15, 5.575, 11.933], [6.99, 10.512, 14.142], [8.684, 9.31, 14.398], [0.703, 4.779, 15.964], [2.452, 7.979, 16.898], [1.311, 7.657, 12.791], [8.22, 4.674, 18.345], [7.736, 0.128, 12.199], [-0.094, 1.074, 13.695], [-0.316, 9.647, 12.978], [7.494, 5.309, 16.363], [0.85, 8.163, 15.308], [5.172, 9.4, 14.402], [2.071, 1.637, 13.946], [4.897, 4.414, 17.833], [8.98, 8.393, 16.231], [7.867, 1.61, 18.69], [8.998, 4.042, 15.283], [5.565, 7.207, 14.238]]}, "notes_on_the_results": {"known_limit": "Where our DFT code holds a lanthanide's 4f shell in the core, it uses pslibrary's PAW files with an added f projector. That projector was set by agreement with VASP, so a repeat in VASP isn't wholly independent. "}, "run_times": ["melt and quench of 2 cells with the learned potential PET-MAD, 64 runs (164 atoms): 2,231 to 6,120 s each on 4 vCPUs (AMD EPYC, Intel Xeon).", "r²SCAN relaxation in our DFT code, 128 runs (164 atoms): 119 to 1,340 s each on 16 vCPUs (AMD EPYC, Intel Xeon).", "HSE06 single point in our DFT code, 4 runs (164 atoms): 562 to 1,025 s each on 16 vCPUs (AMD EPYC, Intel Xeon)."]}